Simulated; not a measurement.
{"property": "capture of carriers at a defect's level", "host": "silicon", "formula": "Si", "space_group": "Fd-3m", "defect": "Cu on a site of Si", "symbol": "Cu_Si", "level": "(0/-1)", "series": ["Capture at the levels of Cu_Si in silicon", "Capture at the (0/-1) level of Cu_Si in silicon, alone and with a neighbouring defect", "Capture at the (0/-1) level of defects on a site of Si in silicon", "Capture at the (0/-1) level of Cu on a group-IV site, in several hosts"], "method": "Every value is calculated by DFT, and not measured, in our plane-wave PAW DFT code. Each is under its method's name: the screened hybrid HSE06; DD-r²SCAN, which is r²SCAN with a share of 1/ε∞ = 0.089 of unscreened exact exchange; the middle-range hybrid HISS; or plain r²SCAN, whose gap is too narrow. The cell has 216 sites, on r²SCAN's lattice, with a shifted 2×2×2 k-mesh and smooth cutoffs centred on 360 eV (HSE06 and HISS) and 450 eV (DD-r²SCAN and r²SCAN). Each charge's start came from a search of many sites, shapes and spins in r²SCAN and HSE06. HSE06 relaxed those starts. To find two states that a downhill path joins, one charge's structure is then given the other charge and relaxed. Each method relaxed both states at those spins, and followed each along the line through the minima, with closed shells kept unpolarised. Lower electronic states were searched for at both minima's structures, and not at the other points. The points take a looser SCF tolerance than the default, which moved a test's energy by under 0.2 meV. Where the carrier leaves its orbital on the defect, the difference of the two curves is extended as a straight line. Levels have Kumagai and Oba's correction (Phys. Rev. B 89, 195205), and count from that method's own band edges. Cross-sections follow Alkauskas, Yan and Van de Walle (Phys. Rev. B 90, 075202), on each method's anharmonic curves. All take HSE06's electron–phonon coupling with the bands within 26 meV of the edge, uncorrected for the cell's charge, and a point charge's Sommerfeld factor at HSE06's harmonic mean mass. That analysis is by our own code. There is no spin–orbit coupling, dispersion term, vibrational entropy or narrowing of the gap by vibrations.", "lab_check": {"result": "This kind missed most of the marks that were set before it was compared with measurements. Only its levels passed. The figures are HSE06's, mostly for Si, Ge and GaN, and no gate oxide or silicon nitride was checked.", "levels": "Passed in HSE06 and DD-r²SCAN, and missed in the other two. 55 of 57 were found, and missed by 0.13 eV on average (10% of the gap), and by up to 0.67. DD-r²SCAN's missed by 0.13, HISS's by 0.18 and r²SCAN's by 0.28. Differences within a host missed by 0.14 eV, which is 90% of their mean size, though those over 0.2 eV had the right sign in 93% of pairs. The only three in oxides (Ga₂O₃ and ZnO) were all about 0.4 eV too shallow (34 to 71% of their depth). HSE06's gaps of GaN and AlN are 8% too narrow, and the other hybrids' 5 to 16% too wide. Oxides' gaps may be further off.", "relaxation_energies": "Missed. 20 were too large by 0.17 eV on average (53% of the measured mean), as an offset and not a factor, and the other hybrids' were larger still. In GaN about 0.07 eV of that comes from how the measured ones are defined. Changes within a host were good to 28%, and those over 0.1 eV had the right sign in 96% of pairs. Ten phonon energies were 37% too low, largely as they leave out the ions beyond the cell.", "light": "Missed. All 16 energies were too low, by 0.45 eV on average (17%; DD-r²SCAN's missed by 12% and HISS's by 11%) and by up to 1.3 in ZnO, though changes over 0.2 eV within a host all had the right sign. Ten widths in GaN were within 11% on average, but their order was unreliable.", "cross_sections": "Missed badly. 30 of 44 got a value. The 16 that release under three times their relaxation energy were off by a median factor of 10, and by up to 10⁵. The other 14 were off by a median factor of about 6,000, and by up to 10¹⁰ or more, nearly all too low, as were all 7 at attractive centres.", "barriers": "Missed. The cross-sections' own had a value for only 11, which missed by 0.02 eV on average, or as much as their size. Of the 16 classical barriers on the curves, 8 were under 0.1 eV, and the rest were 0.12 to 2.3 eV. So a high barrier or a small cross-section here doesn't show that the real capture is slow."}, "known_error": "A random sample, of 69 levels of 25 defects, was repeated in HSE06 in a cell about twice as large, at one k-point. In gaps over 2 eV the levels moved by 0.3% of the gap on average, the relaxation energies by 1.5% of their mean and the barriers by 5% of theirs. In narrower gaps those were 1.3%, 7% and 27%, the last mostly in a few cases. Cross-sections typically moved under twofold, but at worst by over 10⁵ (in Ge). By the later, fuller set of those repeats, about one in nine distances between the minima, and one in seven Huang–Rhys factors, moved by 10% or more. Searching 26 crossings in all coordinates changed their barriers by about 20% of their mean, and lowered 5 by over 0.1 eV. In a small cell, VASP's HSE06 repeated 172 sums of the two relaxation energies to 0.3% of their mean in the wider gaps, and to 0.5% in the narrower. In one more it ended in another electronic state, and was 55% higher. A barrier that rests on an extended curve is rough. Searching 47 defects again, with three times the random moves, found a state that was over 0.1 eV lower at 5 of their 154 stable charges (3%), all in oxides.", "definitions": "Q is the mass-weighted distance along the straight line from the higher charge's minimum (x = 0) to the lower's (x = 1). A charge's relaxation energy is its energy at the other's structure above its own minimum. Its phonon energy is from the cell's curvature along Q about that minimum, and its Huang–Rhys factor counts the phonons in its relaxation. A barrier on the curves is the least classical energy at which the two states meet, with the carrier at its band's edge. Tunnelling or a crossing off the line can make a real activation energy far lower, and a repulsive centre's field adds to it. Marcus's is (released − λ)²/4λ, for the mean relaxation energy λ, where the two are within twofold. A capture is inverted if it releases more than the final charge's relaxation energy. Light's energies are vertical ones, between the level and that band's edge. They're given where they lie in the gap and both charges keep the carrier on the defect, and don't show that it glows. A width is at half height, for a Gaussian. It takes one vibration along the line for all those in the cell, and so is narrower than they would give wherever soft and stiff ones both take part. A cross-section is for direct capture by many phonons alone, into one final structure, and is the coefficient over √(3kT/m), with the density-of-states mass. It leaves out capture through excited or hydrogen-like states, other vibrations, Auger capture and light, so a real one can be far larger. The carrier is taken to be in its band, though many oxides trap holes by themselves. A host's atom between the sites, with an empty site beside it, has sometimes just swung aside by about 1 Å, with its bonds whole. A small v is a vacancy.", "notes_with_values_in_HSE06_unless_they_name_another_method": ["Some of these results are doubtful; see the notes after them."], "band_gap_eV": {"HSE06": 1.14, "DD-r²SCAN": 1.15, "HISS": 1.42, "r²SCAN": 0.77}, "level_above_valence_band_eV": {"HSE06": 0.46, "DD-r²SCAN": 0.45, "HISS": 0.69, "r²SCAN": 0.31}, "distance_between_the_minima_u½Å": {"HSE06": 2.96, "DD-r²SCAN": 2.74, "HISS": 2.97, "r²SCAN": 3.21}, "longest_move_of_an_atom_Å": {"HSE06": 0.18, "DD-r²SCAN": 0.17, "HISS": 0.21, "r²SCAN": 0.19}, "states": [{"charge": 0, "net_spin_μB": 1, "structure_in_HSE06": "One Cu lies on a 4-fold site of Si, with 4 Si at 2.32 to 2.34 Å.", "relaxation_energy_eV": {"HSE06": 0.13, "DD-r²SCAN": 0.11, "HISS": 0.24, "r²SCAN": 0.05}, "phonon_energy_meV": {"HSE06": 14, "DD-r²SCAN": 13, "HISS": 17, "r²SCAN": 16}, "Huang_Rhys_factor": {"HSE06": 9.6, "DD-r²SCAN": 8.1, "HISS": 14.0, "r²SCAN": 3.2}}, {"charge": -1, "net_spin_μB": 0, "structure_in_HSE06": "One Cu lies on a 4-fold site of Si, with 4 Si at 2.30 Å.", "relaxation_energy_eV": {"HSE06": 0.24, "DD-r²SCAN": 0.24, "HISS": 0.46, "r²SCAN": 0.09}, "phonon_energy_meV": {"HSE06": 18, "DD-r²SCAN": 18, "HISS": 21, "r²SCAN": 18}, "Huang_Rhys_factor": {"HSE06": 14.0, "DD-r²SCAN": 13.0, "HISS": 22.0, "r²SCAN": 4.7}}], "electron_capture": {"reaction": "Cu_Si(0) + e⁻ → Cu_Si(-1)", "centre": "neutral", "energy_released_eV": {"HSE06": 0.68, "DD-r²SCAN": 0.7, "HISS": 0.74, "r²SCAN": 0.46}, "barrier_rests_on_an_extended_curve_in": "HSE06, DD-r²SCAN and HISS", "barrier_on_the_curves_eV": {"HSE06": 0.32, "DD-r²SCAN": "0.4 to 0.9, by where the extension begins", "HISS": 0.03, "r²SCAN": "not found, as the level stops moving"}, "Marcus's_barrier_eV": {"HSE06": 0.33, "HISS": 0.11, "r²SCAN": 0.56}, "emitted_light_eV": {"HSE06": 0.44, "DD-r²SCAN": 0.46, "HISS": 0.28, "r²SCAN": 0.38}, "absorbed_light_that_frees_the_carrier_eV": {"HSE06": 0.82, "DD-r²SCAN": 0.81, "HISS": 0.97, "r²SCAN": 0.52}, "direct_multiphonon_cross_section_at_300_K_cm²": {"HSE06": 1.3e-19, "HISS": 4.2e-16}, "its_range_among_the_hybrids_in_decades": 3.5, "in_HSE06": {"coupling_eV_per_u½Å": 0.0045, "coupling_taken_at": "Cu_Si(-1)", "Sommerfeld_factor_at_300_K": 1.0, "coefficient_at_300_K_cm³_per_s": 2.7e-12, "cross_section_cm²": {"150 K": 1.4e-21, "450 K": 1.5e-18}, "its_activation_energy_near_300_K_eV": 0.17}}, "hole_capture": {"reaction": "Cu_Si(-1) + h⁺ → Cu_Si(0)", "centre": "attractive", "energy_released_eV": {"HSE06": 0.46, "DD-r²SCAN": 0.45, "HISS": 0.69, "r²SCAN": 0.31}, "barrier_rests_on_an_extended_curve_in": "HSE06, DD-r²SCAN and HISS", "barrier_on_the_curves_eV": {"HSE06": 0.34, "DD-r²SCAN": 0.46, "HISS": "0.6 to 1.4, by where the extension begins", "r²SCAN": "not found, as the level stops moving"}, "Marcus's_barrier_eV": {"HSE06": 0.1, "HISS": 0.08, "r²SCAN": 0.21}, "emitted_light_eV": {"HSE06": 0.32, "DD-r²SCAN": 0.34, "HISS": 0.45, "r²SCAN": 0.26}, "its_width_at_0_K_eV": {"HSE06": 0.09, "DD-r²SCAN": 0.08, "HISS": 0.1, "r²SCAN": 0.04}, "absorbed_light_that_frees_the_carrier_eV": {"HSE06": 0.7, "DD-r²SCAN": 0.68, "HISS": 1.14, "r²SCAN": 0.4}, "no_cross_section": "No usable electron–phonon coupling was obtained."}, "agreement_between_methods": {"the_level_lies": {"in the gap's lower half": "HSE06, DD-r²SCAN, HISS and r²SCAN"}, "the_electron's_capture_is": {"inverted": "HSE06, DD-r²SCAN, HISS and r²SCAN"}, "the_hole's_capture_is": {"inverted": "HSE06, DD-r²SCAN, HISS and r²SCAN"}, "range_of_λ_among_the_hybrids_as_percent_of_its_mean": 74}, "atoms_in_HSE06": {"orbital_that_takes_the_carrier": "By Löwdin's projections at x = 0.5 and one k-point, which can make like atoms differ, it has 15% on Si2 (mostly p), 12% on Si4 (mostly p), 10% on Si1 (mostly p), 8% on Si3 (mostly p) and 8% on Cu1 (mostly d), and 10% on the half of the atoms that is furthest from the defect.", "bonds_and_near_distances_that_change_most_Å_from_0_to_-1": ["Si5–Si3 2.425 → 2.379", "Si6–Si4 2.425 → 2.379", "Si4–Cu1 2.342 → 2.298", "Si3–Cu1 2.341 → 2.298", "Si8–Si4 2.336 → 2.379", "Si7–Si3 2.336 → 2.379"], "columns": "atom | place at x = 0, in Å from the defect's middle | move to x = 1, in Å | moments at x = 0 and 1, in μB", "nearest_atoms": ["Cu1 | 0.00 0.00 0.00 | 0.00 0.00 -0.06 | 0.17 0.00", "Si1 | -1.33 -1.33 1.37 | 0.14 -0.07 -0.04 | 0.17 0.00", "Si2 | 1.33 1.33 1.37 | -0.14 0.07 -0.04 | 0.17 0.00", "Si3 | -1.25 1.25 -1.54 | 0.06 0.14 0.09 | 0.02 0.00", "Si4 | 1.25 -1.25 -1.54 | -0.06 -0.14 0.09 | 0.02 0.00", "Si5 | -2.61 2.61 -0.07 | -0.03 0.08 -0.02 | 0.00 0.00", "Si6 | 2.61 -2.61 -0.07 | 0.03 -0.08 -0.02 | 0.00 0.00", "Si7 | -2.72 -0.03 -2.83 | 0.08 0.06 0.07 | 0.01 0.00", "Si8 | 2.72 0.03 -2.83 | -0.08 -0.06 0.07 | 0.01 0.00"]}, "curves_in_HSE06": {"columns": "x | Q in u½Å | the cell's energy in eV above its own minimum, of Cu_Si(0) | of Cu_Si(-1). Brackets mark a point that the curve leaves out, as one charge's electrons are changing their state there or before it, and a dash one that wasn't obtained.", "points": ["-2.63 | -7.78 | 2.597 | (2.651)", "-1.97 | -5.83 | 1.401 | (1.462)", "-1.34 | -3.96 | 0.603 | (0.693)", "-1.14 | -3.37 | 0.422 | (0.527)", "0.00 | 0.00 | 0.000 | (0.243)", "0.25 | 0.74 | 0.008 | 0.160", "0.50 | 1.48 | 0.027 | 0.076", "0.75 | 2.22 | 0.065 | 0.020", "1.00 | 2.96 | 0.133 | 0.000", "1.67 | 4.93 | (0.261) | 0.153", "2.31 | 6.84 | – | 0.606", "2.98 | 8.82 | – | 1.399", "3.70 | 10.94 | – | 2.594"]}, "host_crystal": {"primitive_cell_Å": ["0.0000 2.7221 -2.7221", "-2.7221 -2.7221 0.0000", "0.0000 2.7221 2.7221"], "supercell_matrix": [[-3, -6, -3], [-3, 0, 3], [-3, 0, -3]], "nearest_image_Å": 16.3, "means_over_directions_in_HSE06": {"optical_permittivity": 11.22, "static_permittivity": 11.2}, "masses_of_one_band_and_valley_in_HSE06": {"electron": {"density_of_states": 0.32, "harmonic_mean": 0.26}, "hole": {"density_of_states": 0.57, "harmonic_mean": 0.22}}}, "notes_on_the_results": {"notes_with_values_in_HSE06_unless_they_name_another_method": ["The search's lowest Cu_Si(0) in HSE06 had three unpaired electrons. A distorted one with a single unpaired electron was chosen by hand instead, as the likelier real state.", "In the search for starts Cu_Si(-1) had another spin within 0.1 eV, so its spin is undecided.", "At the other charge's structure Cu_Si(-1) has a lower electronic state than the one whose values are given: by 0.12 eV in HSE06 (net spin 2 μB), 0.14 eV in DD-r²SCAN (net spin 2 μB) and 0.36 eV in HISS (net spin 2 μB).", "In HSE06 and r²SCAN the carrier changes its orbital on the defect between the minima. The curves keep to one orbital, so barriers beyond that change are less sure.", "In DD-r²SCAN the range of the electron's barrier includes an extension from a point at which two orbitals seem to mix, which tends to be too high.", "In DD-r²SCAN the curves leave out one or more points at or between the minima, from where the energy or slope breaks from their trend, so barriers beyond that are less sure.", "In HISS a second electron changes its orbital between the two states, so a real capture probably passes through an excited state.", "In r²SCAN the level stops moving along the line before it reaches the conduction band. An excited state, which an extended curve may follow, or other motions could still take it there, so this doesn't show that electrons are captured slowly.", "In r²SCAN the level stops moving along the line before it reaches the valence band. An excited state, which an extended curve may follow, or other motions could still take it there, so this doesn't show that holes are captured slowly."]}, "run_times": ["HSE06 relaxation and search for lower electronic states in our DFT code, 3 runs (216 atoms): 34 to 167 s each on one H200.", "HSE06 in our DFT code: both charges' relaxations, the points of both curves, and the searches for lower electronic states (216 atoms): 479 s on one H100.", "HSE06 relaxation of the perfect supercell, and band edges in the primitive cell, in our DFT code (216 atoms): 15 s on one H200.", "HSE06 electron–phonon couplings with the band edges in our DFT code (216 atoms): 120 s on one H100.", "DD-r²SCAN in our DFT code: both charges' relaxations, the points of both curves, and the searches for lower electronic states (216 atoms): 621 s on one H100.", "DD-r²SCAN relaxation of the perfect supercell, and band edges in the primitive cell, in our DFT code (216 atoms): 22 s on one H200.", "HISS in our DFT code: both charges' relaxations, the points of both curves, and the searches for lower electronic states (216 atoms): 840 s on one H100.", "HISS relaxation of the perfect supercell, and band edges in the primitive cell, in our DFT code (216 atoms): 27 s on one H200.", "r²SCAN in our DFT code: both charges' relaxations, the points of both curves, and the searches for lower electronic states (216 atoms): 3,085 s on 32 vCPUs (AMD EPYC).", "r²SCAN relaxation of the perfect supercell, and band edges in the primitive cell, in our DFT code (216 atoms): 46 s on 32 vCPUs (AMD EPYC)."]}